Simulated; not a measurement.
{"formula": "BaCeCuSe3", "space_group": "Cmcm", "property": "orbital make-up of the electronic states", "method": {"name": "r²SCAN+rVV10, with Löwdin's projections of the states", "program": "our DFT code", "known_error": "In our tests on 61 crystals, our DFT code and VASP agreed within 0.05 eV on a centre and 1 point on a share nine times in ten, but another choice of orbitals often changes a share by 10 to 60% of itself, and typically moves a centre by 0.1 eV, or by 0.3 for an early metal's d and 0.7 for a metal's p."}, "notes": ["Our DFT code projects the states on free atoms' orbitals, made orthogonal by Löwdin's method, and our own script averages over energy, so counts and shares are approximate.", "A shell's centre is the mean energy of the middle 80% of its filled states, over all its element's atoms, and its marks are the means around their 10% and 90% points. Its count includes its share of the bonds, so a formally empty shell has one too.", "Energies are from the valence-band top, and states are counted down to −12 eV, or −17 for Ba 5p, Ce 5d and Se 4p. A shell may have gaps between its marks, so its centre is a mean and needn't be a level. Weight in a distant band can pull a mark far out, and the centre too.", "The shares of the highest filled and the lowest empty state are means over any states that are degenerate with them. Those within 0.3 eV can differ, since a flatter band nearby can outweigh that state.", "The rest of the states lies in shells that aren't named, such as most elements' outer s, or in no orbital, as between the atoms. Most metals' empty p shells aren't projected on, so their neighbours' counts and shares take in part of that weight.", "The empty d shell of Ba is projected on for the shares, and not for the counts.", "The d shells of Ba and Ce are wide enough to take in part of the neighbours' states, so their weight in the filled states can be too high.", "These states are calculated without spin–orbit coupling, which would split Ba 5p, Ce 4f and Se 4p.", "The remaining notes are on the crystal's structure and ground state.", "r²SCAN leaves the 4f electron of trivalent Ce at the Fermi level, which can make an insulator a metal. A partly filled 4f shell has several states in r²SCAN, and a calculation can end in one that is up to 0.1 eV per atom above the lowest.", "Beside the open 4f shell of trivalent Ce, Eu or Yb, the gap in r²SCAN+rVV10 usually opens at the 4f levels, and was 4 to 8 times too narrow in our tests on five oxides.", "r²SCAN+rVV10 can choose the wrong magnetic order, or give one to a crystal that really has none."], "caution": "The crystal's structure or ground state is in some doubt; see the notes after the results.", "values": {"filled_shells": {"Ba 5p": {"electrons_per_atom": 6.0, "centre_eV": -13.86, "lower_mark_eV": -14.5, "upper_mark_eV": -12.8}, "Ce 5d": {"electrons_per_atom": 1.9, "centre_eV": null, "lower_mark_eV": null, "upper_mark_eV": -1.9}, "Ce 4f": {"electrons_per_atom": 1.3, "centre_eV": -0.24, "lower_mark_eV": -2.2, "upper_mark_eV": 0.0}, "Cu 3d": {"electrons_per_atom": 9.8, "centre_eV": -2.58, "lower_mark_eV": -3.9, "upper_mark_eV": -1.5}, "Se 4p": {"electrons_per_atom": 4.9, "centre_eV": -3.31, "lower_mark_eV": -4.8, "upper_mark_eV": -1.6}}, "shares_within_0.3_eV_of_the_valence_band_top_percent": {"Ce 4f": 98, "Cu 3d": 1}, "shares_within_0.3_eV_of_the_conduction_band_bottom_percent": {"Ce 5d": 45, "Ba 5d": 34, "Ce 4f": 8, "Se 4p": 5, "Cu 3d": 4, "the rest": 5}, "shares_of_the_highest_filled_state_percent": {"Ce 4f": 99}, "shares_of_the_lowest_empty_state_percent": {"Ce 5d": 47, "Ba 5d": 37, "Cu 3d": 6, "Se 4p": 5, "the rest": 5}}, "structure": {"cell": {"a": 4.252, "b": 13.88, "c": 11.006}, "sites": [["Ba", "4c", 0, 0.2547, 0.25], ["Ce", "4a", 0, 0, 0], ["Cu", "4c", 0, 0.5335, 0.25], ["Se", "4c", 0, 0.932, 0.25], ["Se", "8f", 0, 0.3615, 0.5706]], "relaxed_in": "r²SCAN+rVV10", "starting_structure": "a calculated one from the Open Quantum Materials Database"}, "ground_state": {"method": "r²SCAN+rVV10", "program": "our DFT code", "energy_above_hull_meV_per_atom": 0, "magnetic_order": "antiferromagnetic", "kind_of_order_is_decided_in_this_method": false}, "notes_on_the_results": {"notes": ["Part of Ce 5d lies far down, among the s bands, which pull its lower mark down to −12.3 eV, and can pull its centre too, which comes out at −4.28 eV, so neither is given as a value.", "The highest energy at which Ba 5p holds most of the states is −13.64 eV, with no empty range between that and the next filled states.", "The remaining notes are on the crystal's structure and ground state.", "The magnetic order is undecided, since the states that were compared may fill their orbitals differently.", "An earlier run with moments ended about 16 meV per atom below the ground state that is given, in a state of the electrons that the final runs didn't find again. So the crystal's energy is probably too high by about that, and the differences between its magnetic orders are in doubt."]}, "run_times": {"this_property": ["Our DFT code, r²SCAN+rVV10 single point with density of states, 2 runs (24 atoms, 60 k-points, 280-point k-mesh for the density of states, spin-polarised): 7.0 to 9.4 min each on 16 vCPUs (AMD EPYC).", "Of these, the runs added for the analysis of the shells (methods run: r²SCAN+rVV10) used 2.5 vCPU-hours.", "Of these, the runs added for the analysis of the band edges (methods run: r²SCAN+rVV10) used 1.9 vCPU-hours.", "A calculation may also rest on runs that weren't added for it."]}}